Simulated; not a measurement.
{"formula": "Ag2Zn3F8", "space_group": "C2/m", "property": "point defect", "of": {"defect": "Ag on Zn's site", "site_is_one_of": [["Zn", "2a", 0, 0, 0], ["Zn", "4h", 0, 0.2585, 0.5]]}, "method": {"name": "HSE06 supercell at one k-point, with the atoms held where r²SCAN left them after a search in PBEsol, and corrected for its size", "program": "VASP 6.6.1, with our DFT code for the band gap and the permittivities, and pydefect 0.10.1 for the correction"}, "notes": ["Charges from +1 to −3 were calculated, in a supercell of 78 atoms whose images lie 10.6 Å apart. There, at one mean-value k-point, away from Γ, VASP relaxed 20 defect structures with PBEsol, and then, with r²SCAN, the best at each charge that the defect held. A relaxation stops, often at its first step in the second functional, once it is predicted to gain under 4 meV more in the first or 8 meV in the second, and that gain is counted. One that runs out of steps may have up to 50 meV left. The size correction (after Kumagai and Oba) uses a static permittivity of 6.9 to 8.3 by axis.", "The remaining notes are on the crystal's structure and ground state.", "r²SCAN puts Cu's and Ag's filled d levels too high, so such a compound's gap is typically 1 to 2 eV too narrow, and can close."], "caution": "Some of these results are doubtful; see the notes after them.", "values": {"stable_charges": null, "transition_levels": null}, "structure": {"cell": {"a": 10.942, "b": 6.244, "c": 5.277, "beta": 92.03}, "sites": [["Ag", "4i", 0.2786, 0, 0.9839], ["Zn", "2a", 0, 0, 0], ["Zn", "4h", 0, 0.2585, 0.5], ["F", "4i", 0.0974, 0, 0.6749], ["F", "4i", 0.3969, 0, 0.3633], ["F", "8j", 0.0988, 0.223, 0.1886]], "relaxed_in": "r²SCAN", "starting_structure": "a calculated one from the Alexandria database"}, "ground_state": {"method": "r²SCAN", "program": "our DFT code", "energy_above_hull_meV_per_atom": 57, "magnetic_order": "none"}, "notes_on_the_results": {"notes": ["VASP then ran HSE06 on three of the defect's structures and on the perfect cell, with the atoms held. Those are the states that were stable in r²SCAN or might become so, with any other spin that lay lowest in PBEsol but that neither of the two could hold, and the hybrid hasn't tested any other charge. The valence-band top is the perfect cell's highest level, moved by r²SCAN's step from its k-point to the true top, and the gap of 3.6 eV is HSE06's by our DFT code.", "Its levels in HSE06 aren't settled, since not every run finished soundly.", "Counting from the valence-band top, the study from r²SCAN's energies, in the same gap, has (+1/0) at 0.91 eV; (0/−1) at 1.71 eV.", "These further numbers aren't settled. By HSE06's own states, at 0 and −1, (0/−1) lies 1.27 eV above the valence-band top."], "on_the_method": {"known_error": "This sort of defect wasn't checked systematically, but donors' levels deeper than 0.1 eV were 0.3 eV from measured ones on average, and anion vacancies' 0.5 eV."}}, "run_times": {"this_property": ["Our DFT code, r²SCAN single point (13 atoms, 50 k-points): 7 s on 4 vCPUs (Intel Xeon).", "Our DFT code, HSE06 single point (13 atoms, 50 k-points): 31 s on 16 vCPUs (AMD EPYC).", "Our DFT code, r²SCAN single point with band energies (13 atoms, 135 k-points, bands at 4 k-points): 11 s on 4 vCPUs (Intel Xeon).", "Our DFT code, r²SCAN DFPT Γ-point phonons, permittivity and Born charges with their ground state (13 atoms, 90 k-points, further k-points of its own for the field's response): 63 s on 16 vCPUs (Intel Xeon).", "pydefect, finite-size charge corrections, 18 runs: 2 to 3 s each on 4 vCPUs, summing to 42 s.", "Its runs, timed or not, include those on the perfect crystal, and the semilocal search for the defect's structures."]}}